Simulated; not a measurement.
{"formula": "Tl2Pb3USe6", "space_group": "C2/m", "property": "orbital make-up of the electronic states", "method": {"name": "r²SCAN+rVV10, with Löwdin's projections of the states", "program": "our DFT code", "known_error": "In our tests on 61 crystals, our DFT code and VASP agreed within 0.05 eV on a centre and 1 point on a share nine times in ten, but another choice of orbitals often changes a share by 10 to 60% of itself, and typically moves a centre by 0.1 eV, or by 0.3 for an early metal's d and 0.7 for a metal's p."}, "notes": ["Our DFT code projects the states on free atoms' orbitals, made orthogonal by Löwdin's method, and our own script averages over energy, so counts and shares are approximate.", "A shell's centre is the mean energy of the middle 80% of its filled states, over all its element's atoms, and its marks are the means around their 10% and 90% points. Its count includes its share of the bonds, so a formally empty shell has one too.", "Energies are from the valence-band top, and states are counted down to −12 eV, or −17 for Tl 6s, Tl 6p, Pb 6s, Pb 6p, U 6d and Se 4p. A shell may have gaps between its marks, so its centre is a mean and needn't be a level. Weight in a distant band can pull a mark far out, and the centre too.", "In reality the 5f states of U are much changed by spin–orbit coupling and by correlation, which are left out, so their figures are only a rough guide.", "The shares of the highest filled and the lowest empty state are means over any states that are degenerate with them. Those within 0.3 eV can differ, since a flatter band nearby can outweigh that state.", "The rest of the states lies in shells that aren't named, such as most elements' outer s, or in no orbital, as between the atoms. Most metals' empty p shells aren't projected on, so their neighbours' counts and shares take in part of that weight.", "The d shell of U is wide enough to take in part of the neighbours' states, so its weight in the filled states can be too high.", "These states are calculated without spin–orbit coupling, which would split Pb 6p, Se 4p and Tl 6p, and could mix or swap the make-up of the band edges.", "The remaining notes are on the crystal's structure and ground state.", "A partly filled 5f shell has several states in r²SCAN, and a calculation can end in one that is up to 0.1 eV per atom above the lowest, with another gap and another ranking of the magnetic orders.", "The ground state's moments on uranium are the spins alone, without the orbital moments that spin–orbit coupling brings. The real moments on uranium, and their order, may be quite different, or they may vanish.", "r²SCAN puts the filled 5f levels of uranium too high and the empty ones too low, so the real gap may be much wider than r²SCAN's.", "The ground state's band edges weren't searched for again with spin–orbit coupling, so its gap with that may be too wide. The ground state's two gaps alone don't show whether spin–orbit coupling has inverted the bands.", "With spin–orbit coupling a gap in r²SCAN+rVV10 is usually too narrow, unless the bands are inverted, so it needn't be nearer the real one than the gap without.", "r²SCAN+rVV10 can choose the wrong magnetic order, or give one to a crystal that really has none."], "caution": "The crystal's structure or ground state is in some doubt; see the notes after the results.", "structure": {"cell": {"a": 7.718, "b": 13.309, "c": 7.421, "beta": 110.19}, "sites": [["Tl", "4g", 0, 0.1687, 0], ["Pb", "2c", 0, 0, 0.5], ["Pb", "4h", 0, 0.3404, 0.5], ["U", "2b", 0, 0.5, 0], ["Se", "4i", 0.2786, 0, 0.2555], ["Se", "8j", 0.2289, 0.3517, 0.2407]], "relaxed_in": "r²SCAN+rVV10", "starting_structure": "a calculated one from the Alexandria database"}, "values": {"filled_shells": {"Tl 6s": {"electrons_per_atom": 1.9, "centre_eV": -4.33, "lower_mark_eV": -5.7, "upper_mark_eV": -0.6}, "Tl 6p": {"electrons_per_atom": 1.0, "centre_eV": null, "lower_mark_eV": null, "upper_mark_eV": -1.4}, "Pb 6s": {"electrons_per_atom": 1.9, "centre_eV": -7.4, "lower_mark_eV": -9.2, "upper_mark_eV": -1.7}, "Pb 6p": {"electrons_per_atom": 1.6, "centre_eV": null, "lower_mark_eV": null, "upper_mark_eV": -1.4}, "U 6d": {"electrons_per_atom": 2.3, "centre_eV": null, "lower_mark_eV": null, "upper_mark_eV": -0.9}, "U 5f": {"electrons_per_atom": 2.9, "centre_eV": -0.52, "lower_mark_eV": -1.9, "upper_mark_eV": -0.1}, "Se 4p": {"electrons_per_atom": 4.5, "centre_eV": -2.29, "lower_mark_eV": -4.7, "upper_mark_eV": -0.9}}, "shares_within_0.3_eV_of_the_valence_band_top_percent": {"U 5f": 73, "Se 4p": 17, "Tl 6s": 3, "Pb 6p": 3, "Pb 6s": 1, "Tl 6p": 1, "U 6d": 1, "the rest": 1}, "shares_within_0.3_eV_of_the_conduction_band_bottom_percent": {"U 5f": 89, "Se 4p": 6, "Pb 6p": 2, "Tl 6p": 2, "the rest": 1}, "shares_of_the_highest_filled_state_percent": {"U 5f": 67, "Se 4p": 26, "Pb 6s": 3, "Pb 6p": 1, "Tl 6p": 1, "the rest": 1}, "shares_of_the_lowest_empty_state_percent": {"U 5f": 91, "Se 4p": 4, "Tl 6p": 3, "Pb 6p": 1, "the rest": 1}}, "ground_state": {"method": "r²SCAN+rVV10", "program": "our DFT code", "energy_above_hull_meV_per_atom": 18, "magnetic_order": "antiferromagnetic", "kind_of_order_is_decided_in_this_method": false}, "notes_on_the_results": {"notes": ["Part of Tl 6p lies far down, among the s bands, which pull its lower mark down to −12.7 eV, and can pull its centre too, which comes out at −4.41 eV, so neither is given as a value.", "Part of Pb 6p lies far down, among the s bands, which pull its lower mark down to −11.3 eV, and can pull its centre too, which comes out at −3.61 eV, so neither is given as a value.", "Part of U 6d lies far down, among the s bands, which pull its lower mark down to −12.6 eV, and can pull its centre too, which comes out at −4.00 eV, so neither is given as a value.", "The remaining notes are on the crystal's structure and ground state.", "The magnetic order is undecided, since the lowest states are too close to rank with confidence.", "The gap depends on the order: in r²SCAN+rVV10 and on the same k-points, another state, with a net moment of 2.0 μB per formula unit, has a gap that is 0.20 eV narrower."]}, "run_times": {"this_property": ["Our DFT code, r²SCAN+rVV10 single point with density of states (24 atoms, 36 k-points, 288-point k-mesh for the density of states, spin-polarised): 7.9 min on 16 vCPUs (Intel Xeon)."]}}